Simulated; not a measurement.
{"formula": "La6Bi3Te2Se", "space_group": "C2/m", "property": "orbital make-up of the electronic states", "method": {"name": "r²SCAN+rVV10, with Löwdin's projections of the states", "program": "our DFT code", "known_error": "In our tests on 61 crystals, our DFT code and VASP agreed within 0.05 eV on a centre and 1 point on a share nine times in ten, but another choice of orbitals often changes a share by 10 to 60% of itself, and typically moves a centre by 0.1 eV, or by 0.3 for an early metal's d and 0.7 for a metal's p."}, "notes": ["Our DFT code projects the states on free atoms' orbitals, made orthogonal by Löwdin's method, and our own script averages over energy, so counts and shares are approximate.", "A shell's centre is the mean energy of the middle 80% of its filled states, over all its element's atoms, and its marks are the means around their 10% and 90% points. Its count includes its share of the bonds, so a formally empty shell has one too.", "Energies are from the Fermi level, and states are counted down to −12 eV, or −17 for La 5d, Bi 6s, Bi 6p, Te 5s, Te 5p and Se 4p. A shell may have gaps between its marks, so its centre is a mean and needn't be a level. Weight in a distant band can pull a mark far out, and the centre too.", "Densities of states are of both spins, and are converged to about 5%, except beside narrow peaks and in dips. Those at the Fermi level are averaged over about 0.1 eV, so beside a steep edge they take in its tail.", "The rest of the states lies in shells that aren't named, such as most elements' outer s, or in no orbital, as between the atoms. Most metals' empty p shells aren't projected on, so their neighbours' counts and shares take in part of that weight.", "The d shell of La is wide enough to take in part of the neighbours' states, so its weight in the filled states and at the Fermi level can be too high.", "The f shell of La is empty in the free atom, so its count is mixed in from other states, and its weight in the filled states and at the Fermi level depends much on the projection.", "These states are calculated without spin–orbit coupling, which would split Bi 6p, Se 4p and Te 5p."], "structure": {"cell": {"a": 19.946, "b": 4.597, "c": 9.151, "beta": 102.85}, "sites": [["La", "4i", 0.1607, 0, 0.5795], ["La", "4i", 0.1657, 0, 0.0848], ["La", "4i", 0.4983, 0, 0.7375], ["Bi", "2a", 0, 0, 0], ["Bi", "4i", 0.3306, 0, 0.6648], ["Te", "4i", 0.3341, 0, 0.1667], ["Se", "2c", 0, 0, 0.5]], "relaxed_in": "r²SCAN+rVV10", "starting_structure": "a calculated one from the Alexandria database"}, "values": {"filled_shells": {"La 5d": {"electrons_per_atom": 2.1, "centre_eV": null, "lower_mark_eV": null, "upper_mark_eV": -0.4}, "La 4f": {"electrons_per_atom": 0.2, "centre_eV": -1.92, "lower_mark_eV": -4.2, "upper_mark_eV": -0.2}, "Bi 6s": {"electrons_per_atom": 1.6, "centre_eV": -10.84, "lower_mark_eV": -11.0, "upper_mark_eV": -10.7}, "Bi 6p": {"electrons_per_atom": 3.7, "centre_eV": -2.31, "lower_mark_eV": -3.2, "upper_mark_eV": -1.7}, "Te 5s": {"electrons_per_atom": 1.6, "centre_eV": -12.16, "lower_mark_eV": -12.3, "upper_mark_eV": -11.9}, "Te 5p": {"electrons_per_atom": 4.4, "centre_eV": -3.96, "lower_mark_eV": -4.6, "upper_mark_eV": -2.9}, "Se 4p": {"electrons_per_atom": 4.5, "centre_eV": -4.31, "lower_mark_eV": -4.7, "upper_mark_eV": -3.5}}, "states_at_the_fermi_level_per_eV_per_atom": 0.45, "mean_states_per_eV_per_atom_in_ranges_from_the_fermi_level": {"−1.5 to 0 eV": 0.18, "−0.3 to 0 eV": 0.4, "0 to 0.3 eV": 0.5, "0 to 1.5 eV": 1.98}, "shares_at_the_fermi_level_percent": {"La 5d": 71, "La 4f": 15, "Bi 6p": 5, "Te 5p": 2, "Se 4p": 1, "the rest": 5}, "states_at_the_fermi_level_per_eV_per_atom_of_its_element": {"La 5d": 0.64, "La 4f": 0.13, "Bi 6s": 0.002, "Bi 6p": 0.098, "Te 5s": 0.005, "Te 5p": 0.057, "Se 4p": 0.043}}, "ground_state": {"method": "r²SCAN+rVV10", "program": "our DFT code", "energy_above_hull_meV_per_atom": 22, "magnetic_order": "none"}, "notes_on_the_results": {"notes": ["Part of La 5d lies far down, among the s bands, which pull its lower mark down to −8.0 eV, and can pull its centre too, which comes out at −2.76 eV, so neither is given as a value.", "Within 1.5 eV of the Fermi level the density of states, per eV and atom and averaged over about 0.1 eV, is highest (11.56) at the upper end of that range. Within 1.5 eV of the Fermi level it is lowest (0.018) at −1.15 eV."]}, "run_times": {"this_property": ["Our DFT code, r²SCAN+rVV10 single point with density of states (12 atoms, 256 k-points, 1,800-point k-mesh for the density of states): 2.6 min on 16 vCPUs (AMD EPYC)."]}}